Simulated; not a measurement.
{"formula": "CaY5As6", "space_group": "C2/m", "property": "relaxed structure and formation energy", "method": {"name": "r²SCAN+rVV10", "program": "dft"}, "notes": ["A learned potential took the relaxation's first steps, and DFT finished it. No distortion of lower symmetry was looked for, except any that an order of spins or orbitals brings, so the crystal may be unstable against one.", "The hull is built from a list of measured and predicted phases of these elements, in the same method. Most of those were relaxed by a learned potential and then loosely by DFT, which in a few left the potential's cell as it was.", "In our tests the cohesive energies of 22 transition metals missed by 0.4 eV per atom on average, and a compound carries its elements' errors in proportion.", "The states at the Fermi level are averaged over about 0.1 eV.", "A label such as Y1 counts that element's sites, in the structure's order.", "Our list of phases has no other structure of this formula, so none was compared."], "structure": {"cell": {"a": 7.141, "b": 12.364, "c": 7.129, "beta": 109.49}, "sites": [["Ca", "2a", 0, 0, 0], ["Y", "2d", 0, 0.5, 0.5], ["Y", "4g", 0, 0.3329, 0], ["Y", "4h", 0, 0.1653, 0.5], ["As", "4i", 0.2544, 0, 0.7474], ["As", "8j", 0.2463, 0.3307, 0.7474]], "relaxed_in": "r²SCAN+rVV10", "before_relaxation": {"source": "a calculated one from the Alexandria database", "space_group": "C2/m", "cell": {"a": 7.176, "b": 12.444, "c": 7.18, "beta": 109.5}, "sites": [["Ca", "2a", 0, 0, 0], ["Y", "2d", 0, 0.5, 0.5], ["Y", "4g", 0, 0.3328, 0], ["Y", "4h", 0, 0.1653, 0.5], ["As", "4i", 0.2545, 0, 0.7471], ["As", "8j", 0.2462, 0.3307, 0.7473]]}}, "values": {"formation_energy_eV_per_atom": -1.708, "energy_above_hull_meV_per_atom": 33, "cohesive_energy_eV_per_atom": 5.23, "band_gap_eV": 0.0, "states_at_fermi_level_per_eV_per_atom": 0.22, "unenhanced_sommerfeld_coefficient_mJ_per_K2_per_mol_of_atoms": 0.52, "density_g_per_cm3": 5.23, "volume_Å3_per_atom": 24.72, "magnetic_order": "none", "dimensions_of_bonding": 3, "is_polar": false, "nearest_neighbours_Å": {"Y–As": 2.87, "Ca–As": 2.95}, "neighbours": {"Ca": "6 As at 2.95 Å [CaAs₆ octahedron]", "Y1": "6 As (2 at 2.87 and 4 at 2.92 Å) [YAs₆ octahedron]", "Y2": "6 As (2 at 2.90 and 4 at 2.91 Å) [YAs₆ octahedron]", "Y3": "6 As (2 at 2.88, 2 at 2.91 and 2 at 2.92 Å) [YAs₆ octahedron]", "As1": "5 Y (1 at 2.87 and 4 at 2.91 Å) and 1 Ca at 2.95 Å", "As2": "5 Y at 2.88 to 2.92 Å and 1 Ca at 2.95 Å"}, "lowest_mixture_of_other_formulas": [{"formula": "YAs", "space_group": "Fm-3m", "share_of_atoms": 0.833, "formation_energy_eV_per_atom": -1.831, "structure_is_from": "the Materials Project"}, {"formula": "CaAs", "space_group": "P-62m", "share_of_atoms": 0.167, "formation_energy_eV_per_atom": -1.292, "structure_is_from": "the Materials Project"}], "energy_above_that_mixture_meV_per_atom": 33}, "notes_on_the_results": {"notes": ["Through its 6 As, Ca shares edges with 12 Y, and corners with 6 Y. Through their 6 As, Y1 and Y3 each share edges with 2 Ca and 10 Y, and corners with 2 Ca and 4 Y (Y–As–Y 178°). Through its 6 As, Y2 shares edges with 3 Ca and 9 Y, and corners with 6 Y (Y–As–Y 178°).", "The formation energy is relative to fcc Ca, hcp Y (ferromagnetic in r²SCAN+rVV10, unlike the real metal; the moments lower that metal by about 40 meV per Y atom) and grey As.", "No lower state came from starting with parallel spins."], "on_the_method": {"known_error": "On compounds with a large volume per atom in our tests, it missed measured formation enthalpies by 0.06 eV per atom and volumes by 1.7% on average. Its competing phases and elements may have used any of our builds. Put on one zero, their energies agreed within 0.13 meV per atom in nine of ten, but about one magnetic run in fifty ended in another state."}}, "run_times": {"relaxation_and_ground_state": ["The learned potential PET-MAD, first guess at the structure, which DFT may not use (12 atoms): 11 s on 4 vCPUs (AMD EPYC).", "r²SCAN+rVV10 single point (12 atoms, 36 k-points, spin-polarised): 18 s on 4 vCPUs (AMD EPYC).", "r²SCAN+rVV10 single point, 4 runs (12 atoms): from 6 s (5×5×5 k-mesh, light settings) to 13 s (288 k-points) on 16 vCPUs (AMD EPYC), summing to 39 s.", "r²SCAN+rVV10 relaxation (12 atoms, 135 k-points, 4 steps): 15 s on 16 vCPUs (AMD EPYC).", "r²SCAN+rVV10 single point with band energies (12 atoms, 180 k-points, bands at 241 k-points): 20 s on 16 vCPUs (AMD EPYC).", "Together these used 22 vCPU-minutes."]}}